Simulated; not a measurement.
{"formula": "La5Tl3", "space_group": "I4/mcm", "property": "a calculation that gave no result", "of": {"calculation": "a slab", "settings": {"faces": 3, "most_electrons": 2100, "hybrid_electrons": 1200, "states": true, "thickness": 12, "hybrid": false}, "face": "(1 1 0)", "cut": "2 of 2"}, "method": {"name": "a slab, for the crystal as relaxed in r²SCAN", "program": "dft"}, "notes": ["The remaining notes are on the crystal's structure and ground state.", "r²SCAN can give a metal moments that are too large, or that the real one lacks, and can choose the wrong order."], "structure": {"cell": {"a": 12.863, "c": 6.439}, "sites": [["La", "4b", 0, 0.5, 0.25], ["La", "16k", 0.0879, 0.2179, 0], ["Tl", "4a", 0, 0, 0.25], ["Tl", "8h", 0.1596, 0.6596, 0]], "relaxed_in": "r²SCAN", "starting_structure": "a calculated one from the Materials Project"}, "ground_state": {"method": "r²SCAN", "program": "dft", "energy_above_hull_meV_per_atom": 0, "magnetic_order": "ferromagnetic"}, "notes_on_the_results": {"notes": ["The slab of (1 1 0) gave no values. A run needed more time or memory than it was given."]}, "run_times": {"this_calculation": ["The learned potential PET-OMat, first guess at the structure, which DFT may not use (16 atoms): 8 s on 4 vCPUs (AMD EPYC).", "The learned potential PET-OMat, screening and relaxations of candidate slabs, 3 runs (at most 96 atoms): from 86 s (1 face) to 5.8 min (12 faces) on 16 vCPUs (AMD EPYC), summing to 8.6 min.", "r²SCAN relaxation in a fixed cell, 6 runs (32 atoms, spin-polarised, cell with vacuum): from 16 min (18 k-points, 4 steps) to 4.7 h (36 k-points, 5 steps) on 16 vCPUs, summing to 10 h.", "r²SCAN single point, 8 runs (spin-polarised): from 3.4 min (16 atoms, 432 k-points) to 1.8 h (32 atoms, 81 k-points, cell with vacuum) on 16 vCPUs (AMD EPYC), summing to 2.8 h.", "r²SCAN single point (16 atoms, 648 k-points, spin-polarised): 8.8 min on 32 vCPUs (Intel Xeon).", "r²SCAN relaxation in a fixed cell, with its SCF unconverged, 2 runs (64 atoms, 12 k-points, spin-polarised, cell with vacuum): 25 min to 1.9 h each on 32 vCPUs (AMD EPYC).", "r²SCAN relaxation in a fixed cell, out of memory (64 atoms, 12 k-points, spin-polarised, cell with vacuum): 5 s on 32 vCPUs (Intel Xeon).", "Together these used 290 vCPU-hours."]}}